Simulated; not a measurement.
{"title": "Co-reactant's ligand exchange, on α-cristobalite SiO₂(101) with 4.9 single silanols per nm²: first SiMe(OMe)₃ binds at O–H and loses OMe as MeOH; and in this step H₂O replaces the grafted group's OMe with OH, releasing MeOH", "sort": "co-reactant's ligand exchange", "process": "Steps of this sort occur in a co-reactant's half-cycle of atomic layer deposition. These molecules and this surface are one of many combinations that were calculated for comparison, and need not be a working process.", "equation": "O–SiMe(OMe)₂* + H₂O → O–SiMe(OH)(OMe)* + MeOH", "notation": "A star marks what is bound to the surface. The atoms before a grafted atom count the surface's hydrogens that its ligands have taken, and it may be bonded to more. Me is methyl and OMe is methoxo.", "surface": "α-cristobalite SiO₂(101) with 4.9 single silanols per nm², carrying the product of O–H* + SiMe(OMe)₃ → O–SiMe(OMe)₂* + MeOH. Its Si atom is bonded to one O of the face's own", "molecules": ["SiMe(OMe)₃, trimethoxy(methyl)silane", "H₂O, water", "MeOH, methanol"], "series": [{"series": "on several surfaces: first SiMe(OMe)₃ binds at X–H and loses OMe as MeOH; and in this step H₂O replaces the grafted group's OMe with OH, releasing MeOH", "what_changes": "the surface", "here": "α-cristobalite SiO₂(101) with 4.9 single silanols per nm²"}, {"series": "on α-cristobalite SiO₂(101) with 4.9 single silanols per nm²: first SiMeL₃ binds at O–H and loses L as HL; and in this step H₂O replaces the grafted group's L with OH, releasing HL", "what_changes": "the ligand L", "here": "OMe"}, {"series": "on α-cristobalite SiO₂(101) with 4.9 single silanols per nm²: first a precursor of Si binds at O–H and loses OMe as MeOH; and in this step H₂O replaces the grafted group's OMe with OH, releasing MeOH", "what_changes": "the rest of the precursor", "here": "SiMe(OMe)₃"}, {"series": "on α-cristobalite SiO₂(101) with 4.9 single silanols per nm²: first SiMe(OMe)₃ binds at O–H and loses OMe as MeOH; and in this step H₂O replaces the grafted group's L with OH, releasing HL", "what_changes": "which ligand L reacts", "here": "OMe"}, {"series": "on α-cristobalite SiO₂(101) with 4.9 single silanols per nm²: first SiMe(OMe)₃ binds at O–H and loses OMe as MeOH; and in this step H₂O replaces the grafted group's OMe with OH, releasing MeOH, with or without a helper, whose own adsorption counts in energies from the gas", "what_changes": "the helping molecule", "here": "none"}], "method": {"slab": "The slab was cut from the bulk crystal, with two sheets of tetrahedra. Its lowest layers are held at the bulk's places, and their cut bonds are capped with H. Its top was annealed with the learned potential PET-MAD-S 1.6, and r²SCAN+rVV10 then chose among several forms. The cell has r²SCAN+rVV10's own lattice constants. For this record DFT relaxed all but the 40 held atoms of the slab's 126 (Si₃₃C₃H₂₄O₆₆), in a periodic cell of 12.86 by 12.86 Å at 99° (1.63 nm²) that is 25 Å high. Any DFT that went into making the slab beforehand, as for its lattice constants, was done in our DFT code, another plane-wave PAW code.", "dft": "Plane-wave PAW DFT in VASP 6.6.1, with a cutoff of 500 eV, the Γ point alone, Gaussian smearing of 0.01 eV and a dipole correction. Each gas is one molecule in a box, at the same cutoff. The PAW datasets are VASP's C_GW_new, H_GW, O_GW_new and Si, whose projectors are applied in real space on slabs. Structures were converged on r²SCAN+rVV10's own forces, to 0.03 eV/Å unless a doubt says otherwise, by our optimiser, in which a learned potential only chooses the next point. Each energy is then a single point from a fresh start, with its total moment held at a whole number. Where a closed shell on a slab had orbitals that polarise easily, or a narrow gap, a start with opposed moments was tried too, and a triplet if that won, if the gap was narrow or, in r²SCAN+rVV10, if one atom had filled and empty levels close together. A molecule with a small gap was tried at other total moments. Other methods began from r²SCAN+rVV10's moments, and on a slab kept an open shell's total. The lowest state is given, and that search can miss a lower one. The values in HSE06-D3(BJ), rev-vdW-DF2 and RPBE are such single points on r²SCAN+rVV10's structures, and not those methods' own minima or saddles. RPBE has no dispersion term, so can put a state that dispersion binds, as it does a large adsorbed molecule, far too high. Short launches in RPBE start each run, seed its spins, and print the charges of r²SCAN+rVV10's orbitals, which they then hold still. Their energies and forces, of which VASP can warn, aren't used.", "search": "Paths were searched with the potential PET-MAD (PET-MAD-S 1.6, learned from r²SCAN without spin), with D3(BJ) added. From 6 choices of reacting atoms it relaxed 270 poses with the bonds half made, tried to climb from 33 of them to saddles, and drove the bonds from 20 other starts, and found 42 paths, repeats included. The choices were of these sorts: at the grafted Si, with the molecule's hydrogen going straight to the OMe; at the grafted Si, with the molecule's proton passed on by an OH bonded to one Si. A second learned potential made 174 further searches for saddles and relaxed 200 poses of the adsorbed gas. 6 of the lowest paths were then tried in DFT. The record gives one that runs downhill from the gas if there is one, and otherwise the lowest, preferring those without side reactions. Each saddle has a negative curvature in DFT, and was followed down on both sides. A lower path, or another reaction altogether, may exist. Any barrier between the gas and the path's start wasn't searched for in DFT.", "clusters": "A value “on a cluster” is the slab's in HSE06-D3(BJ), plus the named method's less HSE06-D3(BJ)'s on C2H14O5Si2, which is cut from each structure around the reacting atoms, with H on its 5 cut bonds. A gas is its own cluster. Those runs are PySCF's, all-electron and scalar-relativistic (X2C), with density fitting and no counterpoise correction. The functionals are in x2c-TZVPPall with added diffuse functions, and the VV10 and rVV10 terms are evaluated on densities that were converged without them. CCSD(T) is on restricted Hartree–Fock orbitals in x2c-TZVPPall, with a frozen core, and without the empty natural orbitals that MP2 and HSE06 hardly fill. MP2 adds those orbitals and the step to x2c-QZVPPall with diffuse functions, without extrapolating. Whatever the cluster leaves out, such as most of a molecule's binding by dispersion, stays the hybrid's. As a test of the cut, the change from r²SCAN+rVV10 to HSE06-D3(BJ) in the barrier differs by 0.02 eV between cluster and slab, or 1% of that value. In six other cases, ωB97M-V's values on a cluster lay a mean 0.07 eV (6%) from its values on the whole slab in our DFT code, mostly binding more, and 0.19 eV (25%) for one adsorption.", "zero_point_terms": "They are harmonic, from the vibrations of 18 atoms at and around the reacting bonds, with all the others held. Each is for r²SCAN+rVV10's own states, and needn't suit a method whose value is between others. DFT's are from central differences of 0.03 Å, which soften the turning of an X–H, so that a free H₂'s or HF's reads up to about 200i cm⁻¹. "}, "known_errors": ["This sort of step missed our check against measurements. Against 4 measured apparent activation energies, of silanes with silica's OH and of water with Al–CH₃, with zero-point terms added, r²SCAN+rVV10 was off by 0.27 eV on average (31% of their mean size), and too low in 2. On the same structures the error was 0.26 eV (30%) in HSE06-D3(BJ), 0.28 eV (33%) in rev-vdW-DF2, 0.48 eV (56%) in RPBE. Of 5 differences over 0.3 eV between those cases, r²SCAN+rVV10 had the right sign in 3, and was off by 0.45 eV (55%) on average. One reference was measured in supercritical CO₂, and one is our slope through two measured rates. No barrier of a metal precursor, or on a nitride, was checked. As a rough test of energies, one molecule's ligand exchanges in r²SCAN+rVV10 released this share of a whole cycle's measured heat, which includes the film's condensation: 72% for Al₂O₃. These checks, and any counts of repeated searches, are from calculations in our DFT code, another code. On our DFT code's structures for 81 cases, VASP's barriers and energies differed from that code's by a mean 0.016 eV in r²SCAN+rVV10 (1.4% of their mean size), by 0.009 eV or less in HSE06-D3(BJ) and RPBE (under 1%), and by 0.031 eV in rev-vdW-DF2 (3%). In the 38 quickest of 64 cases that were repeated whole, r²SCAN+rVV10's values differed by a median 0.013 eV (1%). But three of those searches ended with another path or site, and had values up to fourfold, or 1.5 eV, apart.", "In 97 random steps of this kind, searched with one potential, a second search with twice the tries found a path more than 0.1 eV lower, or one with no barrier, in 16, where barriers averaged 0.9 eV. Three slower ones hadn't ended, and neither search can find a mechanism that wasn't among its routes.", "In our DFT code, a finer k-mesh moved barriers and reaction energies by under 0.01 eV on average (under 1%), and by 0.17 eV at most.", "Energies are electronic ones, extrapolated to no smearing, with no zero-point, thermal or entropy terms and no spin–orbit coupling. They hold for this slab and coverage, and the slab's size wasn't varied for this case."], "doubts": ["Some of these results are doubtful; see the notes after them."], "reacting_bonds": {"site_and_mechanism": "at the grafted Si, with the molecule's proton passed on by an OH bonded to one Si", "bonds_to_form": ["Si112–O127", "H128–O105", "H102–O118"], "bonds_to_break": ["O127–H128", "O105–H102", "Si112–O118"]}, "outcome": "One saddle was found on the path.", "values": [{"quantity": "barrier", "definition": "The energy of the saddle less that of the adsorbed complex. The path itself starts 1.14 eV above the latter, and no barrier between those two was calculated.", "eV": {"r²SCAN+rVV10": 1.2, "CCSD(T) on a cluster": 1.43, "HSE06-D3(BJ)": 1.34, "rev-vdW-DF2": 1.16, "RPBE": 1.5, "ωB97M-V on a cluster": 1.39}, "agreement": "The slab's 3 methods with dispersion span 0.18 eV, or 15% of r²SCAN+rVV10's value.", "zero_point_term_to_add_eV": {"r²SCAN+rVV10": -0.08}}, {"quantity": "saddle's energy from the gas", "definition": "The energy of the saddle less that of the reactants apart. It's negative where the saddle lies below the gas's level.", "eV": {"r²SCAN+rVV10": 0.44, "CCSD(T) on a cluster": 0.74, "HSE06-D3(BJ)": 0.63, "rev-vdW-DF2": 0.47, "RPBE": 1.16, "ωB97M-V on a cluster": 0.69}, "agreement": "The slab's 3 methods with dispersion agree on the sign, and span 0.19 eV, or 43% of r²SCAN+rVV10's value. RPBE, without dispersion, has the same sign as r²SCAN+rVV10.", "zero_point_term_to_add_eV": {"r²SCAN+rVV10": 0.04}}, {"quantity": "reverse barrier", "definition": "The energy of the saddle less that of the path's end.", "eV": {"r²SCAN+rVV10": 1.21, "CCSD(T) on a cluster": 1.41, "HSE06-D3(BJ)": 1.36, "rev-vdW-DF2": 1.17, "RPBE": 1.45, "ωB97M-V on a cluster": 1.37}, "agreement": "The slab's 3 methods with dispersion span 0.19 eV, or 16% of r²SCAN+rVV10's value.", "zero_point_term_to_add_eV": {"r²SCAN+rVV10": -0.09}}, {"quantity": "adsorption energy", "definition": "The energy of the adsorbed complex less that of the reactants apart. It's negative where the gas binds, before it reacts. Only places near the reacting sites were searched.", "eV": {"r²SCAN+rVV10": -0.76, "CCSD(T) on a cluster": -0.69, "HSE06-D3(BJ)": -0.71, "rev-vdW-DF2": -0.69, "RPBE": -0.34, "ωB97M-V on a cluster": -0.7}, "agreement": "The slab's 3 methods with dispersion agree on the sign, and span 0.07 eV, or 9% of r²SCAN+rVV10's value. RPBE, without dispersion, has the same sign as r²SCAN+rVV10.", "zero_point_term_to_add_eV": {"r²SCAN+rVV10": 0.12}}, {"quantity": "reaction energy", "definition": "The energy of the products apart less that of the reactants apart. It's negative where the step releases energy. The surface after was relaxed from this path's end, and may not be in its lowest form.", "eV": {"r²SCAN+rVV10": 0.08, "CCSD(T) on a cluster": 0.13, "HSE06-D3(BJ)": 0.08, "rev-vdW-DF2": 0.1, "RPBE": -0.01, "ωB97M-V on a cluster": 0.12}, "agreement": "The slab's 3 methods with dispersion agree on the sign, and span 0.02 eV.", "zero_point_term_to_add_eV": {"r²SCAN+rVV10": 0.05}}, {"quantity": "reaction energy to the lowest product found", "definition": "The same equation's energy, to the lowest product of a separate search over sites and conformers, which a learned potential proposed and DFT relaxed. No path to that product was calculated. This case's series take this value. Its route or site, before it relaxed: at the grafted Si, with the molecule's hydrogen going straight to the OMe. In it Si112 is bonded to O98, O127, O123 and C113; O127 is bonded to H129 and Si112.", "eV": {"r²SCAN+rVV10": -0.05, "HSE06-D3(BJ)": -0.03, "rev-vdW-DF2": -0.02, "RPBE": -0.11}, "agreement": "The slab's 3 methods with dispersion agree on the sign, and span 0.03 eV. RPBE, without dispersion, has the same sign as r²SCAN+rVV10."}, {"quantity": "reaction energy before anything leaves", "definition": "The energy of the path's end less that of the reactants apart.", "eV": {"r²SCAN+rVV10": -0.76, "CCSD(T) on a cluster": -0.67, "HSE06-D3(BJ)": -0.72, "rev-vdW-DF2": -0.7, "RPBE": -0.28, "ωB97M-V on a cluster": -0.68}, "agreement": "The slab's 3 methods with dispersion agree on the sign, and span 0.06 eV, or 8% of r²SCAN+rVV10's value. RPBE, without dispersion, has the same sign as r²SCAN+rVV10.", "zero_point_term_to_add_eV": {"r²SCAN+rVV10": 0.13}}, {"quantity": "desorption energy of what leaves", "definition": "The energy of the products apart less that of the path's end. It includes the surface's relaxation afterwards, and no barrier to it was searched for.", "eV": {"r²SCAN+rVV10": 0.85, "CCSD(T) on a cluster": 0.79, "HSE06-D3(BJ)": 0.81, "rev-vdW-DF2": 0.81, "RPBE": 0.28, "ωB97M-V on a cluster": 0.8}, "agreement": "The slab's 3 methods with dispersion agree on the sign, and span 0.04 eV, or 5% of r²SCAN+rVV10's value. RPBE, without dispersion, has the same sign as r²SCAN+rVV10.", "zero_point_term_to_add_eV": {"r²SCAN+rVV10": -0.08}}], "rate_constants": {"about": "log₁₀ of rates in s⁻¹ over one saddle at one site, by harmonic transition-state theory. Each takes its method's energies, and r²SCAN+rVV10's quantum vibrations of the atoms that the zero-point terms cover, with those under 50 cm⁻¹ raised to that. The spread is that of the methods with dispersion. It isn't the whole error, since tunnelling, other paths, anharmonic motion and the other atoms' entropy are left out. None is given where a barrier is too low for the theory, or from a molecule that the method binds by under 3kT. They haven't been checked against measurements, and aren't rates of growth or etching.", "tables": [{"of": "From the gas over the saddle. It's for a free site and an ideal gas at 1 Torr, and holds while adsorbed molecules mostly desorb again. None is given where they would mostly fill the site.", "rates": [{"celsius": 100, "log10_per_second": {"r²SCAN+rVV10": -5.2, "CCSD(T) on a cluster": -9.2, "HSE06-D3(BJ)": -7.7, "rev-vdW-DF2": -5.5, "RPBE": -14.9, "ωB97M-V on a cluster": -8.6}, "spread_in_decades": 4.0}, {"celsius": 200, "log10_per_second": {"r²SCAN+rVV10": -4.0, "CCSD(T) on a cluster": -7.2, "HSE06-D3(BJ)": -6.0, "rev-vdW-DF2": -4.3, "RPBE": -11.7, "ωB97M-V on a cluster": -6.7}, "spread_in_decades": 3.2}, {"celsius": 300, "log10_per_second": {"r²SCAN+rVV10": -3.3, "CCSD(T) on a cluster": -5.9, "HSE06-D3(BJ)": -4.9, "rev-vdW-DF2": -3.5, "RPBE": -9.6, "ωB97M-V on a cluster": -5.5}, "spread_in_decades": 2.6}, {"celsius": 400, "log10_per_second": {"r²SCAN+rVV10": -2.7, "CCSD(T) on a cluster": -5.0, "HSE06-D3(BJ)": -4.1, "rev-vdW-DF2": -2.9, "RPBE": -8.1, "ωB97M-V on a cluster": -4.6}, "spread_in_decades": 2.3}]}, {"of": "From the adsorbed complex over the saddle. The molecule can desorb instead, so this doesn't rank gases by how readily they react.", "rates": [{"celsius": 100, "log10_per_second": {"r²SCAN+rVV10": -3.5, "CCSD(T) on a cluster": -6.6, "HSE06-D3(BJ)": -5.4, "rev-vdW-DF2": -3.0, "RPBE": -7.6, "ωB97M-V on a cluster": -6.1}, "spread_in_decades": 3.6}, {"celsius": 200, "log10_per_second": {"r²SCAN+rVV10": -0.4, "CCSD(T) on a cluster": -2.9, "HSE06-D3(BJ)": -2.0, "rev-vdW-DF2": -0.1, "RPBE": -3.7, "ωB97M-V on a cluster": -2.5}, "spread_in_decades": 2.8}, {"celsius": 300, "log10_per_second": {"r²SCAN+rVV10": 1.5, "CCSD(T) on a cluster": -0.5, "HSE06-D3(BJ)": 0.3, "rev-vdW-DF2": 1.9, "RPBE": -1.1, "ωB97M-V on a cluster": -0.2}, "spread_in_decades": 2.4}, {"celsius": 400, "log10_per_second": {"r²SCAN+rVV10": 2.9, "CCSD(T) on a cluster": 1.2, "HSE06-D3(BJ)": 1.9, "rev-vdW-DF2": 3.2, "RPBE": 0.6, "ωB97M-V on a cluster": 1.5}, "spread_in_decades": 2.0}]}, {"of": "Backwards from the path's end over the saddle. The molecule can desorb instead, so this doesn't rank gases by how readily they react.", "rates": [{"celsius": 100, "log10_per_second": {"r²SCAN+rVV10": -3.1, "CCSD(T) on a cluster": -5.9, "HSE06-D3(BJ)": -5.2, "rev-vdW-DF2": -2.7, "RPBE": -6.4, "ωB97M-V on a cluster": -5.4}, "spread_in_decades": 3.2}, {"celsius": 200, "log10_per_second": {"r²SCAN+rVV10": 0.0, "CCSD(T) on a cluster": -2.2, "HSE06-D3(BJ)": -1.6, "rev-vdW-DF2": 0.3, "RPBE": -2.6, "ωB97M-V on a cluster": -1.8}, "spread_in_decades": 2.5}, {"celsius": 300, "log10_per_second": {"r²SCAN+rVV10": 2.0, "CCSD(T) on a cluster": 0.2, "HSE06-D3(BJ)": 0.7, "rev-vdW-DF2": 2.3, "RPBE": -0.1, "ωB97M-V on a cluster": 0.5}, "spread_in_decades": 2.1}, {"celsius": 400, "log10_per_second": {"r²SCAN+rVV10": 3.4, "CCSD(T) on a cluster": 1.9, "HSE06-D3(BJ)": 2.3, "rev-vdW-DF2": 3.7, "RPBE": 1.6, "ωB97M-V on a cluster": 2.2}, "spread_in_decades": 1.8}]}]}, "notes": ["HSE06-D3(BJ)'s exact exchange is on VASP's coarser grid (PRECFOCK = Fast). "], "states": {"about": "All of these are r²SCAN+rVV10's, unless a key names another method. An atom's number is its place in the cell, and a bonded neighbour is any atom within about 1.3 times the sum of the covalent radii, which at a saddle can be a mere contact. Energies count from the surface before the step, with any arriving gas far away. An imaginary wavenumber is from DFT's curvature along a direction that the optimiser's model gave, so its size is roughly a lower limit. Stiff vibrations are the harmonic ones above 1300 cm⁻¹, of the atoms around the reacting bonds alone. A slab's gap and edges are those of the whole thin slab at its k-points, surface states and underside included, so they aren't the material's own. Where a molecule has no bound empty level, its LUMO is a state of its box. The dipole is the whole cell's, and is positive where its positive end is on top. Bader's charges are from VASP's smooth valence density, in basins that critic2 found, and in tests lay up to 0.23 e from those of our DFT code (about 6% of Si's, and 10% of H's). ", "in_order": [{"state": "the surface before the step", "is": "a minimum", "lengths_Å": {"H102–O118": 2.95, "O105–H102": 0.97, "Si112–O118": 1.64}, "bonded_neighbours_Å": {"H102": "O105 0.97", "O105": "H102 0.97, Si81 1.61", "Si112": "O98 1.62, O123 1.64, O118 1.64, C113 1.84", "O118": "C117 1.43, Si112 1.64"}, "bader_charges_e": {"H102": 0.7, "O105": -1.51, "Si112": 3.11, "O118": -1.39}, "gap_eV": {"r²SCAN+rVV10": 6.45, "HSE06-D3(BJ)": 7.4}, "band_edges_from_the_vacuum_eV": {"r²SCAN+rVV10": {"highest_filled": -7.41, "lowest_empty": -0.96}, "HSE06-D3(BJ)": {"highest_filled": -8.23, "lowest_empty": -0.83}}, "dipole_e_Å": 0.49}, {"state": "the arriving gas", "is": "a molecule of H₂O", "lengths_Å": {"O127–H128": 0.96}, "stiff_vibrations_per_cm": [1629, 3778, 3882], "bonded_neighbours_Å": {"O127": "H128 0.96, H129 0.96", "H128": "O127 0.96"}, "bader_charges_e": {"O127": -1.25, "H128": 0.62}, "homo_lumo_gap_eV": {"r²SCAN+rVV10": 7.19, "HSE06-D3(BJ)": 7.95}}, {"state": "the adsorbed complex", "is": "a minimum off the path, the lowest that was found with the gas whole, which may lie at another site", "energy_eV": -0.76, "lengths_Å": {"O127–H128": 0.97, "O127–H101": 1.63, "H129–O107": 1.87}, "bonded_neighbours_Å": {"H101": "O97 1.00", "O107": "H110 0.97, Si83 1.63", "O127": "H128 0.97, H129 0.97", "H128": "O127 0.97", "H129": "O127 0.97"}, "bader_charges_e": {"H101": 0.7, "O107": -1.49, "O127": -1.33, "H128": 0.67, "H129": 0.67, "sum over the atoms from the gas": 0.01}, "gap_eV": {"r²SCAN+rVV10": 6.41, "HSE06-D3(BJ)": 7.44}, "dipole_e_Å": 0.47}, {"state": "the path's start", "is": "a minimum", "energy_eV": 0.38, "lengths_Å": {"Si112–O127": 1.89, "H128–O105": 1.63, "H102–O118": 1.58, "O127–H128": 1.0, "O105–H102": 1.02, "Si112–O118": 1.81}}, {"state": "the saddle", "is": "a saddle", "energy_eV": 0.44, "lengths_Å": {"Si112–O127": 1.8, "H128–O105": 1.4, "H102–O118": 1.25, "O127–H128": 1.06, "O105–H102": 1.17, "Si112–O118": 1.95}, "angles_deg": {"H128–O127–Si112": 116, "O118–Si112–O127": 81, "O127–H128–O105": 157, "H102–O105–H128": 79, "O105–H102–O118": 164, "Si112–O118–H102": 106}, "imaginary_wavenumber_per_cm": 461, "bonded_neighbours_Å": {"H102": "O105 1.17, O118 1.25", "O105": "H102 1.17, Si81 1.61", "Si112": "O98 1.65, O123 1.70, O127 1.80, O118 1.95, C113 1.86", "O118": "H102 1.25, C117 1.44, Si112 1.95", "O127": "H129 0.97, H128 1.06, Si112 1.80", "H128": "O127 1.06"}, "bader_charges_e": {"H102": 0.64, "O105": -1.48, "Si112": 3.11, "O118": -1.28, "O127": -1.45, "H128": 0.7}, "gap_eV": {"r²SCAN+rVV10": 5.26, "HSE06-D3(BJ)": 6.21}, "dipole_e_Å": 0.33}, {"state": "the path's end", "is": "a minimum", "energy_eV": -0.76, "lengths_Å": {"Si112–O127": 1.64, "H128–O105": 0.99, "H102–O118": 0.97, "O127–H128": 1.66, "O105–H102": 1.93, "Si112–O118": 4.06}, "bonded_neighbours_Å": {"H102": "O118 0.97", "O105": "H128 0.99, Si81 1.61", "Si112": "O123 1.63, O127 1.64, O98 1.65, C113 1.83", "O118": "H102 0.97, C117 1.43", "O127": "H129 0.97, Si112 1.64", "H128": "O105 0.99"}, "bader_charges_e": {"H102": 0.64, "O105": -1.51, "Si112": 3.11, "O118": -1.2, "O127": -1.48, "H128": 0.71}, "gap_eV": {"r²SCAN+rVV10": 5.71, "HSE06-D3(BJ)": 6.82}, "dipole_e_Å": 0.03}, {"state": "the surface after the step", "is": "a minimum", "lengths_Å": {"Si112–O127": 1.64, "H128–O105": 0.98, "O127–H128": 1.69}, "stiff_vibrations_per_cm": [1441, 1447, 3027, 3104, 3120, 3375, 3569], "bonded_neighbours_Å": {"O105": "H128 0.98, Si81 1.60", "Si112": "O123 1.62, O127 1.64, O98 1.65, C113 1.84", "O127": "H129 0.97, Si112 1.64", "H128": "O105 0.98"}, "bader_charges_e": {"O105": -1.53, "Si112": 3.12, "O127": -1.48, "H128": 0.72}, "gap_eV": {"r²SCAN+rVV10": 5.87, "HSE06-D3(BJ)": 6.88}, "band_edges_from_the_vacuum_eV": {"r²SCAN+rVV10": {"highest_filled": -7.31, "lowest_empty": -1.43}, "HSE06-D3(BJ)": {"highest_filled": -8.15, "lowest_empty": -1.27}}, "dipole_e_Å": 0.02}, {"state": "the leaving gas", "is": "a molecule of CH₄O", "lengths_Å": {"H102–O118": 0.96}, "stiff_vibrations_per_cm": [1366, 1466, 1488, 1500, 2983, 3038, 3112, 3800], "bonded_neighbours_Å": {"H102": "O118 0.96", "O118": "H102 0.96, C117 1.42"}, "bader_charges_e": {"H102": 0.6, "O118": -1.15}, "homo_lumo_gap_eV": {"r²SCAN+rVV10": 6.37, "HSE06-D3(BJ)": 7.04}}]}, "structures": {"about": "Positions in Å of the reacting groups and the atoms that hold them, with the vacuum along +z. The slab is periodic in its plane, so two bonded atoms may be printed a cell apart. The minima and saddles are r²SCAN+rVV10's.", "the path's start": "Si81 5.07 12.32 12.79; O98 1.29 11.31 13.74; H102 3.95 12.23 14.69; O105 4.77 11.78 14.30; Si112 1.55 10.98 15.34; C113 0.25 11.66 16.50; C117 3.02 12.92 16.74; O118 2.59 12.45 15.46; H119 3.45 12.11 17.34; H120 2.19 13.36 17.30; H121 3.79 13.68 16.59; O123 1.10 9.33 15.41; O127 3.23 10.12 15.49; H128 3.98 10.52 14.98; H129 3.12 9.18 15.27", "the saddle": "Si81 5.07 12.33 12.81; O98 1.29 11.25 13.80; H102 3.78 12.29 14.73; O105 4.75 11.80 14.30; Si112 1.71 10.83 15.34; C113 0.65 11.49 16.72; C117 3.18 13.07 16.60; O118 2.72 12.50 15.36; H119 3.57 12.30 17.27; H120 2.36 13.60 17.09; H121 3.98 13.78 16.37; O123 1.26 9.20 15.38; O127 3.37 10.15 15.42; H128 4.12 10.69 14.88; H129 3.37 9.21 15.19", "the path's end": "Si81 5.11 12.36 12.83; O98 1.31 11.04 13.92; H102 3.77 13.22 15.12; O105 4.93 11.88 14.36; Si112 1.76 10.22 15.28; C113 1.41 11.30 16.72; C117 4.17 15.10 15.49; O118 3.27 13.99 15.45; H119 4.95 14.94 16.23; H120 3.59 15.98 15.76; H121 4.63 15.27 14.51; O123 1.05 8.77 15.33; O127 3.38 9.91 15.20; H128 4.38 11.10 14.63; H129 3.71 9.10 14.78"}, "notes_on_the_results": {"doubts": ["The path's start lies 1.14 eV above the adsorbed complex. No path up to it was converged, so a higher saddle may lie there. Or a much easier way may start from that complex."]}, "run_times": ["search for the lowest product with the learned potential PET-MAD and D3(BJ), 2 runs (129 to 132 atoms): 654 to 757 s each on 16 vCPUs (AMD EPYC).", "first guesses at the step's saddles with the learned potential PET-MAD and D3(BJ), 2 runs (129 to 132 atoms): 625 to 755 s each on 16 vCPUs (AMD EPYC).", "relaxations with a learned potential, and not DFT, 3 runs (123 to 129 atoms): 38 to 60 s each on one shared H100.", "checks of the proposed structures with the learned potential PET-MAD and D3(BJ), 3 runs (129 to 132 atoms): 54 to 562 s each on 8 vCPUs (AMD EPYC, Intel Xeon).", "search for the step's paths with the learned potential PET-MAD and D3(BJ) (129 atoms): 7,781 s on 16 vCPUs (AMD EPYC).", "searches for saddles and their ends with a learned potential, and not DFT, 3 runs (129 atoms): 23 to 262 s each on one shared H100.", "single points of a molecule or a capped cluster in HSE06-D3(BJ), ωB97M-V, r²SCAN+rVV10, in a triple-zeta basis, in PySCF, 7 runs (3 to 23 atoms): 15 to 194 s each on 8 vCPUs (AMD EPYC, Intel Xeon).", "CCSD(T) of a molecule or a capped cluster in a triple-zeta basis, with MP2 in a quadruple-zeta one, in PySCF, 5 runs (17 to 23 atoms): 153 to 1,207 s each on 16 vCPUs (AMD EPYC, Intel Xeon).", "CCSD(T) of a molecule or a capped cluster in a triple-zeta basis, with MP2 in a quadruple-zeta one, in PySCF, 2 runs (3 to 6 atoms): 9 to 12 s each on 8 vCPUs (AMD EPYC, Intel Xeon)."]}